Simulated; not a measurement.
{"formula": "Ce2InGe2", "space_group": "P4/mbm", "property": "altermagnetism and spin splitting", "method": {"name": "r²SCAN", "program": "dft", "known_error": "Its classing of a given order agreed with a second analysis for all 137 antiferromagnets in our tests, so it is as sure as the calculated order and structure."}, "notes": ["The remaining notes are on the crystal's structure and ground state.", "r²SCAN leaves the 4f electron of trivalent Ce at the Fermi level, which can make an insulator a metal. A partly filled 4f shell has several states in r²SCAN, and a calculation can end in one that is up to 0.1 eV per atom above the lowest.", "r²SCAN can give a metal moments that are too large, or that the real one lacks, and can choose the wrong order."], "caution": "Some of these results are doubtful; see the notes after them.", "structure": {"cell": {"a": 7.578, "c": 4.37}, "sites": [["Ce", "4g", 0.1814, 0.6814, 0], ["In", "2b", 0, 0, 0.5], ["Ge", "4h", 0.3832, 0.8832, 0.5]], "relaxed_in": "r²SCAN", "starting_structure": "a measured one from the Crystallography Open Database"}, "values": {"is_altermagnet": false, "largest_spin_moment_within_a_sphere_μB": 0.93, "best_other_order_less_best_altermagnet_meV_per_magnetic_atom": -2.6}, "ground_state": {"method": "r²SCAN", "program": "dft", "energy_above_hull_meV_per_atom": 0, "magnetic_order": "antiferromagnetic", "kind_of_order_is_decided_in_this_method": false}, "notes_on_the_results": {"notes": ["In the calculated order, spins are opposed in all of the Ce–Ce pairs at 3.89 Å and in half at 3.93 Å. The real crystal's pattern can be another.", "It isn't an altermagnet, since a translation takes one spin's atoms to the other's, which makes the two spins' bands the same at every k-point. Of the orders that were searched, the best altermagnet lies within 4 meV per Ce of it, which is too close to rank. That compares the best order of each sort on the structure and k-points of the search's rougher runs, and so leaves out what each gains by relaxing.", "The remaining notes are on the crystal's structure and ground state.", "The magnetic order is undecided, since the lowest states are too close to rank with confidence."]}}